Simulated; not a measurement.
{"material": "amorphous SiO₂/largely crystalline HfO₂ with an oxide layer of 75% Gd and 25% Ba", "family": "dipole layers between amorphous silica and largely crystalline hafnia", "design": {"dopant": "Ba", "codopant": "Gd", "share": 75}, "added_cations_1e14_per_cm2": {"Ba": 1.81, "Gd": 5.44}, "method": "Learned potentials made this structure. NEP89 quenched the two films, and PET-MAD relaxed them, and then, with every mass set to 25 u, melted the middle of the stack at 5000 K, held it at 3200 K for 4.5 ps, cooled it to 1400 K in 9 ps and then to 100 K, and relaxed it. r²SCAN in VASP at 420 eV (PAW, Γ point, dipole correction) then relaxed it for up to 12 steps, towards 0.12 eV/Å. Atoms tagged 0 stayed where the potentials put them, and those tagged 2 moved as one body. A threshold shift is the vacuum step of a blank, which is the same stack with a layer of HfO₂, less this stack's. The learned potential is poor for open 4f shells, so it melted Y in place of Gd, and only the DFT relaxation tells the two apart. There Gd is trivalent, with its 4f electrons held in the core, so their levels are left out of the gap. Our DFT code has no PAW file of Eu, Gd or Yb with 4f in the core, so VASP calculated these cells. The undoped ones are our DFT code's.", "check_against_measurements": "This method missed its check: for six elements, differences between mean shifts were 0.32 V off, where 0.25 was allowed and predicting no change gives 0.44. That supports a large change's direction, and not its size. The other quantities are unchecked. No measured shift was compared for Ba. Measured with Gd alone, in other stacks: about −0.35 V from a cap of unknown dose, though +0.11 V without the gate's silicon overlayer (Caraveo-Frescas et al., Applied Physics Letters, 2012).", "limits": "There is no silicon channel, gate metal or fixed charge, and the layer was put at the interface by hand. The potentials have no explicit long-range electrostatics. PET-MAD's energies favour large dipoles more than r²SCAN's do, so it probably exaggerates differences between layers. The slab's free faces can set its gap. The melt's height is fixed by an assumed volume for each oxide, which the added thickness mostly repeats.", "note": "This is one small glass. Its step scatters from glass to glass by 0.6 to 1.2 V, depending on the layer, so only the mean of many is a prediction. A state's shares are of its weight inside VASP's PAW spheres, and another division would give other shares.", "zero_of_the_shifts": "The blank only adds HfO₂ to HfO₂, which should shift nothing, yet its vacuum step lies 0.26 ± 0.05 V from that of the stack with no layer, for an unknown cause. So the zero of these shifts is unsure by about that much, and those from the blank were mostly more negative than the measured ones.", "threshold_shift_of_all_cells_V": {"mean": -0.857, "standard_error": 0.074, "cells": 128, "mean_from_the_stack_with_no_layer": -0.592}, "r2SCAN": {"vacuum_step_hafnia_less_silica_eV": -1.195, "slab_gap_eV": 3.749, "highest_filled_state_shares": {"O": 0.97, "Si": 0.0, "Hf": 0.0, "Gd": 0.02, "Ba": 0.01}, "lowest_empty_state_shares": {"O": 0.14, "Si": 0.0, "Hf": 0.86, "Gd": 0.0, "Ba": 0.0}, "threshold_shift_V": -0.445, "largest_force_left_eV_per_angstrom": 0.176, "dopants": {"Ba": {"effective_coordination_number": 5.56, "oxygen_bond_angstrom": 2.794, "share_of_its_oxygens_on_Si": 0.83, "share_of_its_oxygens_on_Hf": 0.17}, "Gd": {"effective_coordination_number": 5.25, "oxygen_bond_angstrom": 2.285, "share_of_its_oxygens_on_Si": 0.46, "share_of_its_oxygens_on_Hf": 0.54}}, "Si_O_Si_bridges": 41, "oxygens_on_one_Si": 14, "O_O_bonds": 0}, "HSE06_on_that_structure": {"slab_gap_eV": 4.902}, "structure_from_the_learned_potentials": {"cell_angstrom": [10.5, 10.5, 29.0], "elements": "O O Si O Si O Si O O O O Si O Si O O Si O O O O O O Si O O O O Si O O O Si Si Si O O Si O O Si O Si O O Si Si O O Si O Si Si O Si Si O O O O O O O O O O O Si O O Si Si O O Hf Hf O O O Hf Hf O O O O Hf Hf O Hf O Hf Hf O O O O O O O Hf Hf O O O O O O O O O Hf Hf O O O Hf Hf O O Hf O Hf O O O O Hf O Hf Hf O Hf Hf O O O O O Hf O Hf O O O O Gd O O O Gd Gd O O O O Gd O Ba O Gd Ba Gd O", "tags": "0000110011101101010100000011000010000101101100111010111101000110010010101112212211121221222121112122111121111221121212222122211122211222121212211111111111111111111", "positions_angstrom": [[2.664, 7.051, 7.372], [5.564, 3.476, 7.843], [6.219, 0.589, 6.873], [2.446, 10.055, 8.783], [4.04, 3.196, 11.868], [7.922, 10.403, 10.438], [6.163, 3.412, 6.342], [1.375, 8.033, 5.339], [9.886, 0.318, 12.32], [6.68, 6.814, 10.006], [0.152, 7.301, 12.049], [8.824, 4.387, 7.161], [4.304, 0.44, 14.971], [7.106, 3.113, 12.025], [7.292, 1.156, 7.985], [1.376, 7.795, 9.749], [5.41, 6.345, 5.849], [4.087, 7.228, 9.638], [6.736, 7.254, 5.54], [0.126, 9.9, 10.025], [0.376, 8.959, 7.59], [8.032, 5.595, 7.841], [9.531, 3.603, 8.401], [0.558, 3.048, 8.423], [3.46, 4.846, 8.421], [6.916, 9.828, 6.139], [2.694, 4.128, 11.901], [6.949, 2.446, 10.495], [0.179, 8.973, 5.992], [4.008, 6.889, 5.155], [3.392, 2.081, 8.443], [5.607, 4.732, 5.525], [1.204, 4.021, 11.211], [7.649, 8.38, 6.331], [3.836, 6.4, 8.299], [9.908, 4.815, 6.02], [5.872, 1.86, 5.876], [9.541, 0.292, 10.772], [5.21, 6.528, 7.448], [9.292, 6.918, 9.778], [8.568, 10.189, 16.866], [7.77, 8.082, 7.941], [5.297, 7.376, 10.765], [0.839, 5.397, 10.446], [9.162, 8.438, 5.693], [3.307, 0.58, 7.821], [7.897, 6.818, 8.934], [1.975, 7.798, 15.082], [4.76, 6.405, 11.959], [0.934, 4.253, 5.915], [5.526, 3.551, 12.508], [4.21, 3.451, 8.707], [7.743, 1.357, 9.573], [7.833, 2.057, 12.991], [1.106, 9.2, 8.98], [3.448, 1.797, 14.51], [0.987, 2.714, 5.293], [4.424, 3.215, 10.301], [1.383, 4.032, 7.444], [1.86, 5.415, 5.281], [4.829, 0.07, 7.569], [1.189, 2.984, 9.934], [9.342, 1.661, 9.878], [2.594, 0.757, 6.366], [7.766, 3.491, 6.361], [7.768, 4.582, 12.177], [0.278, 0.039, 5.486], [2.464, 6.873, 5.752], [5.325, 8.839, 11.402], [0.528, 1.597, 7.675], [0.246, 6.89, 10.492], [1.073, 1.298, 6.145], [7.809, 6.766, 19.877], [3.62, 1.93, 12.843], [8.269, 4.906, 19.532], [2.471, 8.714, 23.424], [1.001, 8.718, 22.031], [7.747, 0.371, 19.837], [8.972, 8.726, 21.823], [2.473, 1.713, 23.424], [7.975, 8.728, 19.696], [5.811, 1.884, 17.693], [5.023, 3.385, 20.159], [1.325, 10.466, 23.845], [9.518, 5.986, 15.256], [2.472, 5.211, 23.422], [10.389, 3.464, 22.308], [10.259, 10.237, 20.211], [7.726, 5.216, 23.408], [3.77, 6.963, 23.794], [5.135, 6.965, 22.318], [6.265, 1.708, 19.588], [3.769, 10.464, 23.799], [0.139, 6.993, 20.11], [7.033, 4.336, 15.137], [4.314, 5.257, 17.78], [8.972, 1.715, 21.826], [0.15, 3.744, 12.412], [1.004, 5.213, 22.025], [5.133, 10.465, 22.321], [0.873, 5.374, 19.091], [2.704, 7.378, 19.267], [4.898, 0.276, 20.165], [4.993, 6.898, 20.267], [3.718, 8.719, 21.838], [7.018, 10.276, 16.359], [4.19, 8.99, 17.473], [7.799, 2.951, 19.78], [9.197, 0.998, 17.693], [6.247, 8.716, 22.025], [5.136, 3.464, 22.318], [5.416, 4.266, 16.381], [10.163, 3.703, 20.156], [6.25, 1.713, 22.032], [2.39, 4.12, 19.524], [10.391, 6.965, 22.307], [1.11, 8.774, 19.484], [9.022, 6.968, 23.776], [6.579, 10.463, 23.843], [7.724, 8.716, 23.41], [8.975, 5.217, 21.823], [4.318, 8.74, 19.575], [1.325, 3.465, 23.845], [9.021, 10.468, 23.786], [3.721, 1.712, 21.838], [3.264, 1.154, 17.739], [5.02, 0.222, 16.81], [1.063, 9.278, 17.603], [7.727, 1.714, 23.414], [10.387, 10.468, 22.311], [3.77, 3.46, 23.794], [8.713, 4.465, 16.263], [9.471, 1.627, 19.642], [6.25, 5.216, 22.024], [6.58, 3.468, 23.839], [1.328, 6.962, 23.839], [8.807, 8.849, 17.838], [9.02, 3.466, 23.779], [2.799, 1.548, 19.588], [3.721, 5.211, 21.838], [4.1, 5.148, 19.716], [1.003, 1.716, 22.029], [6.581, 6.967, 23.838], [7.135, 4.608, 17.727], [9.733, 2.904, 15.666], [3.302, 7.046, 16.675], [9.686, 10.032, 15.662], [4.175, 3.013, 15.335], [6.212, 8.871, 19.016], [6.062, 5.693, 13.498], [9.244, 5.949, 13.06], [0.959, 1.722, 18.902], [9.633, 5.034, 18.072], [1.304, 6.262, 17.372], [1.849, 1.564, 14.83], [0.928, 0.892, 16.818], [4.798, 5.889, 15.345], [7.077, 9.753, 13.027], [2.536, 10.084, 19.923], [0.127, 7.785, 16.146], [2.688, 8.22, 12.658], [10.009, 2.058, 13.673], [7.576, 7.194, 13.367]]}, "structure_after_r2SCAN": {"cell_angstrom": [10.5, 10.5, 29.0], "elements": "O O Si O Si O Si O O O O Si O Si O O Si O O O O O O Si O O O O Si O O O Si Si Si O O Si O O Si O Si O O Si Si O O Si O Si Si O Si Si O O O O O O O O O O O Si O O Si Si O O Hf Hf O O O Hf Hf O O O O Hf Hf O Hf O Hf Hf O O O O O O O Hf Hf O O O O O O O O O Hf Hf O O O Hf Hf O O Hf O Hf O O O O Hf O Hf Hf O Hf Hf O O O O O Hf O Hf O O O O Gd O O O Gd Gd O O O O Gd O Ba O Gd Ba Gd O", "tags": "0000110011101101010100000011000010000101101100111010111101000110010010101112212211121221222121112122111121111221121212222122211122211222121212211111111111111111111", "positions_angstrom": [[2.664, 7.051, 7.372], [5.564, 3.476, 7.843], [6.219, 0.589, 6.873], [2.446, 10.055, 8.783], [3.953, 3.046, 11.806], [7.899, 10.227, 10.295], [6.163, 3.412, 6.342], [1.375, 8.033, 5.339], [9.758, 0.047, 12.277], [6.678, 6.801, 9.995], [0.141, 7.309, 12.003], [8.824, 4.387, 7.161], [3.946, -0.028, 14.56], [6.964, 2.918, 11.958], [7.292, 1.156, 7.985], [1.395, 7.775, 9.71], [5.41, 6.345, 5.849], [4.084, 7.266, 9.609], [6.736, 7.254, 5.54], [0.151, 9.903, 9.98], [0.376, 8.959, 7.59], [8.032, 5.595, 7.841], [9.531, 3.603, 8.401], [0.558, 3.048, 8.423], [3.46, 4.846, 8.421], [6.916, 9.828, 6.139], [2.648, 4.024, 11.942], [6.768, 2.23, 10.454], [0.179, 8.973, 5.992], [4.008, 6.889, 5.155], [3.392, 2.081, 8.443], [5.607, 4.732, 5.525], [1.2, 3.992, 11.181], [7.649, 8.38, 6.331], [3.836, 6.4, 8.299], [9.908, 4.815, 6.02], [5.872, 1.86, 5.876], [9.47, 0.147, 10.72], [5.21, 6.528, 7.448], [9.294, 6.87, 9.777], [8.198, 9.76, 16.497], [7.77, 8.082, 7.941], [5.283, 7.342, 10.748], [0.86, 5.385, 10.437], [9.162, 8.438, 5.693], [3.307, 0.58, 7.821], [7.893, 6.814, 8.926], [1.73, 7.497, 14.764], [4.712, 6.315, 11.868], [0.934, 4.253, 5.915], [5.409, 3.298, 12.524], [4.21, 3.451, 8.707], [7.69, 1.24, 9.569], [7.765, 1.879, 12.875], [1.127, 9.182, 8.961], [3.205, 1.416, 14.164], [0.987, 2.714, 5.293], [4.399, 3.264, 10.285], [1.383, 4.032, 7.444], [1.86, 5.415, 5.281], [4.829, 0.07, 7.569], [1.193, 2.953, 9.918], [9.261, 1.614, 9.975], [2.594, 0.757, 6.366], [7.766, 3.491, 6.361], [7.608, 4.398, 11.975], [0.278, 0.039, 5.486], [2.464, 6.873, 5.752], [5.312, 8.781, 11.431], [0.528, 1.597, 7.675], [0.27, 6.886, 10.464], [1.073, 1.298, 6.145], [7.482, 6.333, 19.501], [3.442, 1.651, 12.525], [7.956, 4.473, 19.187], [2.122, 8.27, 22.982], [0.652, 8.273, 21.588], [7.394, -0.082, 19.434], [8.622, 8.281, 21.381], [2.124, 1.268, 22.981], [7.627, 8.28, 19.292], [5.501, 1.501, 17.294], [4.677, 2.922, 19.752], [0.976, 10.021, 23.402], [9.321, 5.444, 14.934], [2.123, 4.766, 22.979], [10.04, 3.019, 21.866], [9.92, 9.814, 19.793], [7.377, 4.772, 22.966], [3.421, 6.519, 23.351], [4.786, 6.52, 21.876], [5.945, 1.27, 19.189], [3.42, 10.019, 23.357], [-0.18, 6.583, 19.705], [6.825, 3.864, 14.875], [3.974, 4.721, 17.407], [8.623, 1.27, 21.384], [0.079, 3.702, 12.305], [0.655, 4.769, 21.583], [4.784, 10.02, 21.878], [0.563, 4.981, 18.689], [2.371, 6.992, 18.822], [4.571, -0.163, 19.735], [4.629, 6.453, 19.838], [3.369, 8.274, 21.396], [6.652, 9.881, 15.968], [3.86, 8.631, 17.081], [7.458, 2.514, 19.401], [8.812, 0.561, 17.332], [5.898, 8.271, 21.582], [4.787, 3.019, 21.875], [5.208, 3.795, 16.097], [9.828, 3.257, 19.745], [5.9, 1.268, 21.589], [2.05, 3.706, 19.133], [10.042, 6.52, 21.864], [0.785, 8.365, 19.095], [8.673, 6.524, 23.334], [6.23, 10.018, 23.4], [7.375, 8.272, 22.967], [8.626, 4.772, 21.381], [3.985, 8.317, 19.158], [0.976, 3.02, 23.402], [8.672, 10.023, 23.344], [3.372, 1.267, 21.395], [2.944, 0.76, 17.354], [4.646, -0.151, 16.425], [0.689, 8.877, 17.237], [7.378, 1.269, 22.972], [10.038, 10.023, 21.869], [3.42, 3.016, 23.351], [8.487, 4.003, 15.982], [9.128, 1.191, 19.245], [5.9, 4.772, 21.581], [6.231, 3.024, 23.397], [0.979, 6.518, 23.397], [8.431, 8.415, 17.444], [8.671, 3.022, 23.337], [2.462, 1.122, 19.203], [3.372, 4.766, 21.395], [3.78, 4.681, 19.315], [0.654, 1.271, 21.586], [6.232, 6.522, 23.395], [6.854, 4.177, 17.417], [9.62, 2.454, 15.537], [3.026, 6.617, 16.309], [9.297, 9.616, 15.279], [3.964, 2.548, 15.04], [5.869, 8.41, 18.617], [6.005, 5.529, 13.39], [9.19, 5.747, 12.745], [0.621, 1.3, 18.532], [9.317, 4.676, 17.738], [0.996, 5.827, 16.976], [1.596, 1.24, 14.433], [0.558, 0.527, 16.435], [4.648, 5.49, 15.13], [7.173, 9.574, 13.046], [2.201, 9.677, 19.513], [-0.187, 7.393, 15.736], [2.691, 8.302, 12.558], [9.965, 1.906, 13.438], [7.571, 7.028, 13.321]]}, "run_times": ["melt and quench of 2 cells with the learned potential PET-MAD, 64 runs (163 atoms): 2,073 to 5,103 s each on 4 vCPUs (AMD EPYC, Intel Xeon).", "r²SCAN relaxation in VASP, 128 runs (163 atoms): 1,079 to 4,768 s each on 16 vCPUs (AMD EPYC, Intel Xeon).", "HSE06 single point in VASP, 4 runs (163 atoms): 1,829 to 2,457 s each on 16 vCPUs (AMD EPYC, Intel Xeon)."]}